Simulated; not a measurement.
{"formula": "BaLaAgTeS2", "space_group": "Cmcm", "property": "band gap under pressure", "method": {"name": "r²SCAN+rVV10, from cells of slightly less and more volume with the shape and atoms relaxed, at 0 K", "program": "dft", "known_error": "In our tests of r²SCAN on nine mostly stiff crystals without moments, the gap's dE/d ln V was on average 1.0 eV from the measured one and its dE/dP 7 meV per GPa, though a soft crystal's error per GPa can be many times that."}, "notes": ["The slopes leave out spin–orbit coupling, which can change them.", "The remaining notes are on the crystal's structure and ground state.", "r²SCAN+rVV10 puts Cu's and Ag's filled d levels too high, so such a compound's gap is typically 0.6 to 1.1 eV too narrow, and can close."], "caution": "Some of these results are doubtful; see the notes after them.", "structure": {"cell": {"a": 4.296, "b": 14.664, "c": 11.53}, "sites": [["Ag", "4c", 0, 0.4837, 0.25], ["Ba", "4c", 0, 0.784, 0.25], ["La", "4a", 0, 0, 0], ["Te", "4c", 0, 0.1028, 0.25], ["S", "8f", 0, 0.3785, 0.0751]], "relaxed_in": "r²SCAN+rVV10", "starting_structure": "a calculated one from the Open Quantum Materials Database"}, "values": {"gap_slope_with_pressure_meV_per_GPa": 36.8, "gap_slope_with_log_volume_eV": -1.31, "least_direct_gap_slope_with_log_volume_eV": -1.48, "hydrostatic_bulk_modulus_GPa": 35.5}, "ground_state": {"method": "r²SCAN+rVV10", "program": "dft", "energy_above_hull_meV_per_atom": 91, "band_gap_eV": 1.51, "band_gap_with_spin_orbit_eV": 1.45, "magnetic_order": "none"}, "notes_on_the_results": {"notes": ["With 2% less and more volume (steps of 0.02 in ln V), and the shape and atoms relaxed, the pressure changes by +0.74 and −0.68 GPa, which is a bulk modulus of 35.5 GPa. Each 1% of volume changes a by 0.16%, b by 0.46% and c by 0.38%.", "The r²SCAN+rVV10 gap changes by +25 meV when squeezed and by −27 meV when stretched, so dE/d ln V is −1.31 eV and dE/dP is 36.8 meV per GPa.", "The least direct gap changes by +29 meV when squeezed and by −31 meV when stretched, so its dE/d ln V is −1.48 eV and its dE/dP is 41.7 meV per GPa.", "In this method a strain lowers the structure's energy, so it is mechanically unstable, and these results are for it with its symmetry kept."]}, "run_times": {"this_property": ["r²SCAN+rVV10 relaxation in a fixed cell, 6 runs (12 atoms, 120 k-points): from 16 s (2 steps) to 36 s (5 steps) on 16 vCPUs (Intel Xeon), summing to 2.4 min.", "r²SCAN+rVV10 single point with band energies, 3 runs (12 atoms, 24 k-points, bands at 54 k-points): 11 to 15 s each on 16 vCPUs (Intel Xeon), summing to 39 s.", "Together these used 48 vCPU-minutes."]}}